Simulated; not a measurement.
{"formula": "YGeSi", "space_group": "Cmcm", "property": "relaxed structure and formation energy", "method": {"name": "r²SCAN", "program": "dft", "known_error": "On alloys and other crystals with few anions or none in our tests, it missed measured formation enthalpies by 0.05 eV per atom and volumes by 1.5% on average. Its competing phases and elements may have used any of our builds. Put on one zero, their energies agreed within 0.13 meV per atom in nine of ten, but about one magnetic run in fifty ended in another state."}, "notes": ["A learned potential took the relaxation's first steps, and DFT finished it. No distortion of lower symmetry was looked for, except any that an order of spins or orbitals brings, so the crystal may be unstable against one.", "The hull is built from a list of measured and predicted phases of these elements, in the same method. Most of those were relaxed by a learned potential and then loosely by DFT, which in a few left the potential's cell as it was.", "In our tests the cohesive energies of 22 transition metals missed by 0.4 eV per atom on average, and a compound carries its elements' errors in proportion.", "The states at the Fermi level are averaged over about 0.1 eV.", "The formation energy is relative to hcp Y (ferromagnetic in r²SCAN, unlike the real metal; the moments lower that metal by about 40 meV per Y atom), diamond Ge and diamond Si."], "structure": {"cell": {"a": 3.943, "b": 16.675, "c": 3.814}, "sites": [["Y", "4c", 0, 0.1053, 0.25], ["Ge", "4c", 0, 0.7453, 0.25], ["Si", "4c", 0, 0.4584, 0.25]], "relaxed_in": "r²SCAN", "before_relaxation": {"source": "a calculated one from the Alexandria database", "space_group": "Cmcm", "cell": {"a": 4.013, "b": 16.311, "c": 3.832}, "sites": [["Y", "4c", 0, 0.1029, 0.25], ["Ge", "4c", 0, 0.7456, 0.25], ["Si", "4c", 0, 0.4558, 0.25]]}}, "values": {"formation_energy_eV_per_atom": -0.605, "energy_above_hull_meV_per_atom": 68, "cohesive_energy_eV_per_atom": 4.83, "band_gap_eV": 0.0, "states_at_fermi_level_per_eV_per_atom": 0.41, "unenhanced_sommerfeld_coefficient_mJ_per_K2_per_mol_of_atoms": 0.98, "density_g_per_cm3": 5.02, "volume_Å3_per_atom": 20.9, "magnetic_order": "none", "dimensions_of_bonding": 3, "is_polar": false, "nearest_neighbours_Å": {"Si–Si": 2.36, "Ge–Ge": 2.75, "Y–Si": 2.94}, "neighbours": {"Y": "6 Si (4 at 2.94 and 2 at 3.14 Å) and 4 Ge (2 at 3.06 and 2 at 3.14 Å)", "Ge": "4 Ge at 2.75 Å and 4 Y (2 at 3.06 and 2 at 3.14 Å)", "Si": "2 Si at 2.36 Å (108° apart) and 6 Y (4 at 2.94 and 2 at 3.14 Å)"}, "shortest_distances_of_other_pairs_Å": {"Y–Y": 3.81, "Ge–Si": 3.89}, "lowest_mixture_of_other_formulas": [{"formula": "Y2Ge3", "space_group": "Fmmm", "share_of_atoms": 0.556, "formation_energy_eV_per_atom": -0.826, "structure_is_from": "our own calculations"}, {"formula": "Y3Si5", "space_group": "P-62c", "share_of_atoms": 0.296, "formation_energy_eV_per_atom": -0.725, "structure_is_from": "our own calculations"}, {"formula": "Si", "share_of_atoms": 0.148}], "energy_above_that_mixture_meV_per_atom": 68}, "notes_on_the_results": {"notes": ["Another structure of this formula, one built by analogy with a form of YSnGe, in space group Cmcm too but with its atoms arranged differently, lies 52 meV per atom above the crystal.", "No lower state came from starting with parallel spins."]}, "run_times": {"relaxation_and_ground_state": ["The learned potential PET-MAD, first guess at the structure, which DFT may not use (6 atoms): 14 s on 4 vCPUs (AMD EPYC).", "r²SCAN single point, 5 runs (6 atoms): from 7 s (270 k-points, light settings) to 13 s (720 k-points) on 4 vCPUs (AMD EPYC), summing to 50 s.", "r²SCAN relaxation (6 atoms, 320 k-points, 7 steps): 20 s on 4 vCPUs (AMD EPYC).", "r²SCAN relaxation (6 atoms, 720 k-points, 5 steps): 14 s on 16 vCPUs (AMD EPYC).", "r²SCAN single point with band energies (6 atoms, 360 k-points, bands at 292 k-points): 7 s on 16 vCPUs (AMD EPYC).", "Together these used 11 vCPU-minutes."]}}